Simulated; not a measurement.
{"formula": "Y4PTe2S", "space_group": "P2/m", "property": "relaxed structure and formation energy", "method": {"name": "r²SCAN+rVV10", "program": "dft"}, "notes": ["A learned potential took the relaxation's first steps, and DFT finished it. No distortion of lower symmetry was looked for, except any that an order of spins or orbitals brings, so the crystal may be unstable against one.", "The values with spin–orbit coupling rest on a further run, with no atom moved. All the others leave it out.", "The hull is built from a list of measured and predicted phases of these elements, in the same method. Most of those were relaxed by a learned potential and then loosely by DFT, which in a few left the potential's cell as it was.", "In our tests the cohesive energies of 22 transition metals missed by 0.4 eV per atom on average, and a compound carries its elements' errors in proportion.", "The states at the Fermi level are averaged over about 0.1 eV.", "A label such as Y1 counts that element's sites, in the structure's order.", "The formation energy is relative to hcp Y (ferromagnetic in r²SCAN+rVV10, unlike the real metal; the moments lower that metal by about 40 meV per Y atom), black P (measured enthalpies usually start from red P or else from white P, which lies higher), trigonal Te and orthorhombic S₈.", "Our list of phases has no other structure of this formula, so none was compared."], "structure": {"cell": {"a": 7.069, "b": 4.089, "c": 7.368, "beta": 108.67}, "sites": [["Y", "2m", 0.2607, 0, 0.7923], ["Y", "2n", 0.233, 0.5, 0.2083], ["P", "1a", 0, 0, 0], ["Te", "1f", 0, 0.5, 0.5], ["Te", "1g", 0.5, 0, 0.5], ["S", "1e", 0.5, 0.5, 0]], "relaxed_in": "r²SCAN+rVV10", "before_relaxation": {"source": "a calculated one from the Alexandria database", "space_group": "P2/m", "cell": {"a": 7.091, "b": 4.104, "c": 7.434, "beta": 108.61}, "sites": [["Y", "2m", 0.2614, 0, 0.7938], ["Y", "2n", 0.232, 0.5, 0.207], ["P", "1a", 0, 0, 0], ["Te", "1f", 0, 0.5, 0.5], ["Te", "1g", 0.5, 0, 0.5], ["S", "1e", 0.5, 0.5, 0]]}}, "values": {"formation_energy_eV_per_atom": -1.893, "energy_above_hull_meV_per_atom": 17, "cohesive_energy_eV_per_atom": 5.52, "band_gap_eV": 0.0, "states_at_fermi_level_per_eV_per_atom": 0.36, "unenhanced_sommerfeld_coefficient_mJ_per_K2_per_mol_of_atoms": 0.85, "density_g_per_cm3": 5.55, "volume_Å3_per_atom": 25.22, "magnetic_order": "none", "formation_energy_with_spin_orbit_eV_per_atom": -1.888, "band_gap_with_spin_orbit_eV": 0.0, "states_at_fermi_level_with_spin_orbit_per_eV_per_atom": 0.36, "dimensions_of_bonding": 3, "is_polar": false, "nearest_neighbours_Å": {"Y–P": 2.75, "Y–S": 2.78, "Y–Te": 3.1}, "neighbours": {"Y1": "1 P at 2.75 Å, 2 S at 2.78 Å and 3 Te (2 at 3.11 and 1 at 3.14 Å) [YPS₂Te₃ octahedron, angles 82 to 95°]", "Y2": "2 P at 2.76 Å, 1 S at 2.79 Å and 3 Te (1 at 3.10 and 2 at 3.12 Å) [YP₂STe₃ octahedron, angles 82 to 95°]", "P": "6 Y (2 at 2.75 and 4 at 2.76 Å)", "Te1": "6 Y (2 at 3.10 and 4 at 3.11 Å)", "Te2": "6 Y (4 at 3.12 and 2 at 3.14 Å)", "S": "6 Y (4 at 2.78 and 2 at 2.79 Å)"}, "shortest_distances_of_other_pairs_Å": {"Y–Y": 3.71}, "lowest_mixture_of_other_formulas": [{"formula": "Y2PTe", "space_group": "P6_3/mmc", "share_of_atoms": 0.5, "formation_energy_eV_per_atom": -1.838, "structure_is_by_analogy": true}, {"formula": "Y2TeS", "space_group": "P6_3/mmc", "share_of_atoms": 0.5, "formation_energy_eV_per_atom": -1.982, "structure_is_by_analogy": true}], "energy_above_that_mixture_meV_per_atom": 17}, "notes_on_the_results": {"notes": ["Through its 1 P, 3 Te and 2 S, Y1 shares edges with 12 Y, and corners with 6 Y (Y–P/S/Te–Y 180°). Through its 2 P, 3 Te and 1 S, Y2 shares edges with 12 Y, and corners with 6 Y (Y–P/S/Te–Y 180°).", "No lower state came from starting with parallel spins."], "on_the_method": {"known_error": "On compounds with a large volume per atom in our tests, it missed measured formation enthalpies by 0.06 eV per atom and volumes by 1.7% on average. Its competing phases and elements may have used any of our builds. Put on one zero, their energies agreed within 0.13 meV per atom in nine of ten, but about one magnetic run in fifty ended in another state."}}, "run_times": {"relaxation_and_ground_state": ["The learned potential PET-MAD, first guess at the structure, which DFT may not use (8 atoms): 15 s on 4 vCPUs (AMD EPYC).", "r²SCAN+rVV10 single point, 2 runs (8 atoms): 15 s (168 k-points, light settings) and 21 s (50 k-points, spin-polarised) on 4 vCPUs (AMD EPYC).", "r²SCAN+rVV10 single point, 3 runs (8 atoms): from 7 s (420 k-points) to 9 s (168 k-points, spin-polarised, light settings) on 16 vCPUs (AMD EPYC), summing to 24 s.", "r²SCAN+rVV10 relaxation (8 atoms, 200 k-points, 5 steps): 13 s on 16 vCPUs (AMD EPYC).", "r²SCAN+rVV10 single point with band energies (8 atoms, 240 k-points, bands at 324 k-points): 14 s on 16 vCPUs (AMD EPYC).", "r²SCAN+rVV10 single point with density of states (8 atoms, 96 k-points, 768-point k-mesh for the density of states): 9 s on 16 vCPUs (AMD EPYC).", "r²SCAN+rVV10+SOC single point with density of states (8 atoms, 96 k-points, 768-point k-mesh for the density of states): 29 s on 16 vCPUs (AMD EPYC).", "Together these used 27 vCPU-minutes."]}}